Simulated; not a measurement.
{"formula": "Sr3SiO5", "space_group": "P4/ncc", "property": "electronic permittivity and Born charges", "method": {"name": "HSE06 perturbation theory, with the ions held, on the structure from r²SCAN", "program": "dft", "known_error": "In our tests of HSE06 on 19 crystals without moments, the electronic permittivity was typically 2% from the measured one, and at worst 35% too low."}, "notes": ["The indices and the reflectance, at normal incidence, hold well below the gap and above the vibrations, and the polarisability is by Clausius and Mossotti's relation. A single permittivity is a mean over directions, and the single index and the reflectance follow from the mean electronic permittivity. The principal indices are listed lowest first, and the birefringence is their spread.", "Tensors have x along a and y in the plane of a and b, and a Born tensor is that of the atom at its site's listed position, with a row for each direction of the field. An element's sites are numbered in the structure's order.", "The structure's stability wasn't tested in HSE06.", "The remaining notes are on the crystal's structure and ground state.", "The gap in r²SCAN is typically 20 to 30% too narrow, by our tests."], "caution": "The crystal's structure or ground state is in some doubt; see the notes after the results.", "structure": {"origin_choice": 2, "cell": {"a": 6.956, "c": 10.788}, "sites": [["Sr", "4c", 0.25, 0.25, 0.0088], ["Sr", "8f", 0.0614, 0.9386, 0.25], ["Si", "4b", 0.75, 0.25, 0], ["O", "4c", 0.25, 0.25, 0.2798], ["O", "16g", 0.0911, 0.6521, 0.4079]], "relaxed_in": "r²SCAN", "starting_structure": "a measured one from the Crystallography Open Database"}, "values": {"electronic_permittivity": 3.1, "refractive_index": 1.76, "principal_refractive_indices": [1.758, 1.758, 1.765], "birefringence": 0.007, "reflectance_below_the_gap": 0.076, "electronic_polarisability_Å3_per_formula_unit": 12.8, "electronic_permittivity_tensor": [[3.09, 0, 0], [0, 3.09, 0], [0, 0, 3.12]], "born_charges_e": [{"site": "Sr1", "mean": 2.48, "tensor": [[2.43, 0.01, 0], [-0.01, 2.43, 0], [0, 0, 2.57]]}, {"site": "Sr2", "mean": 2.48, "tensor": [[2.52, 0.05, -0.04], [0.05, 2.52, -0.04], [-0.04, -0.04, 2.4]]}, {"site": "Si", "mean": 2.89, "tensor": [[2.75, -0.03, 0], [0.03, 2.75, 0], [0, 0, 3.19]]}, {"site": "O1", "mean": -2.34, "tensor": [[-2.37, -0.11, 0], [0.11, -2.37, 0], [0, 0, -2.3]]}, {"site": "O2", "mean": -2.0, "tensor": [[-2.1, -0.21, -0.37], [-0.2, -1.82, -0.25], [-0.36, -0.26, -2.07]]}]}, "measured": ["Measured: refractive index 1.785 (at 589 nm, least principal value)."], "ground_state": {"method": "r²SCAN", "program": "dft", "energy_above_hull_meV_per_atom": 6, "magnetic_order": "none"}, "notes_on_the_results": {"notes": ["The remaining notes are on the crystal's structure and ground state.", "Learned potentials relaxed some other structures of this formula and put them higher, and DFT didn't calculate them, so one may still be lower."]}, "run_times": {"this_property": ["HSE06 single point (36 atoms, 8 k-points): 37 s on 16 vCPUs (AMD EPYC).", "HSE06 DFPT permittivity and Born charges with their ground state (36 atoms, 8 k-points): 3.9 min on 16 vCPUs (AMD EPYC).", "Together these used 71 vCPU-minutes."]}}